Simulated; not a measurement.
{"formula": "CaFeCl6", "space_group": "C2/c", "property": "orbital make-up of the electronic states", "method": {"name": "r²SCAN+U+rVV10 (U = 2.5 eV on Fe), with Löwdin's projections of the states", "program": "our DFT code", "known_error": "In our tests on eleven compounds of Cr to Ni, VASP's U, which acts on other orbitals than our DFT code's, gave the d states 1 to 9 points more of the valence edge, in one made the lowest empty state another band's, and moved the d states' centre up by up to 0.4 eV and the anion's p down by up to 0.6 in the five where those were compared, while another choice of orbitals often changes a share by 10 to 60% of itself."}, "notes": ["Our DFT code projects the states on free atoms' orbitals, made orthogonal by Löwdin's method, and our own script averages over energy, so counts and shares are approximate.", "A shell's centre is the mean energy of the middle 80% of its filled states, over all its element's atoms, and its marks are the means around their 10% and 90% points. Its count includes its share of the bonds, so a formally empty shell has one too.", "Energies are from the valence-band top, and states are counted down to −12 eV, or −17 for Cl 3p. A shell may have gaps between its marks, so its centre is a mean and needn't be a level. Weight in a distant band can pull a mark far out, and the centre too.", "The U lowers the filled states of the shell that it acts on and raises the empty ones, so these figures depend on its size.", "The shares of the highest filled and the lowest empty state are means over any states that are degenerate with them. Those within 0.3 eV can differ, since a flatter band nearby can outweigh that state.", "The rest of the states lies in shells that aren't named, such as most elements' outer s, or in no orbital, as between the atoms. Most metals' empty p shells aren't projected on, so their neighbours' counts and shares take in part of that weight.", "The empty d shell of Ca is projected on for the shares, and not for the counts.", "The d shell of Ca is wide enough to take in part of the neighbours' states, so its weight in the filled states can be too high.", "The remaining notes are on the crystal's structure and ground state.", "In our tests on five chlorides and bromides, the gap in r²SCAN with a U was up to 1.5 eV too narrow.", "r²SCAN+U+rVV10 can choose the wrong magnetic order, or give one to a crystal that really has none."], "structure": {"cell": {"a": 6.799, "b": 11.141, "c": 10.71, "beta": 96.71}, "sites": [["Ca", "4e", 0, 0.1818, 0.25], ["Fe", "4e", 0, 0.8186, 0.25], ["Cl", "8f", 0.1236, 0.01, 0.6105], ["Cl", "8f", 0.1281, 0.3206, 0.6226], ["Cl", "8f", 0.195, 0.3542, 0.1352]], "relaxed_in": "r²SCAN+U+rVV10 (U = 2.5 eV on Fe)", "starting_structure": "a calculated one, made by putting other elements into a structure from the Materials Project or the Crystallography Open Database and relaxing it with the learned potential PET-OMat"}, "values": {"filled_shells": {"Fe 3d": {"electrons_per_atom": 5.8, "centre_eV": -5.67, "lower_mark_eV": -6.2, "upper_mark_eV": -1.8}, "Cl 3p": {"electrons_per_atom": 5.5, "centre_eV": -1.67, "lower_mark_eV": -3.3, "upper_mark_eV": -0.4}}, "shares_within_0.3_eV_of_the_valence_band_top_percent": {"Cl 3p": 94, "Fe 3d": 4, "Ca 3d": 1, "the rest": 1}, "shares_within_0.3_eV_of_the_conduction_band_bottom_percent": {"Cl 3p": 96, "Fe 3d": 1, "Ca 3d": 1, "the rest": 2}, "shares_of_the_highest_filled_state_percent": {"Cl 3p": 93, "Fe 3d": 6, "the rest": 1}, "shares_of_the_lowest_empty_state_percent": {"Cl 3p": 96, "Fe 3d": 2, "Ca 3d": 1, "the rest": 2}}, "ground_state": {"method": "r²SCAN+U+rVV10", "program": "our DFT code", "energy_above_hull_meV_per_atom": 122, "magnetic_order": "antiferromagnetic"}, "notes_on_the_results": {"notes": ["The remaining notes are on the crystal's structure and ground state.", "The crystal's relaxation began in space group P-31c with 16 atoms in the primitive cell, and didn't keep that symmetry."]}, "run_times": {"this_property": ["Our DFT code, r²SCAN+U+rVV10 single point with density of states, 2 runs (32 atoms, 45 k-points, 240-point k-mesh for the density of states, spin-polarised): 7.0 to 7.8 min each on 16 vCPUs (Intel Xeon).", "Of these, the runs added for the analysis of the shells (methods run: r²SCAN+U+rVV10) used 1.9 vCPU-hours.", "Of these, the runs added for the analysis of the band edges (methods run: r²SCAN+U+rVV10) used 2.1 vCPU-hours.", "A calculation may also rest on runs that weren't added for it."]}}